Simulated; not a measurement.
{"material": "amorphous SiO₂/largely crystalline HfO₂ with an oxide layer of 75% Mg and 25% Pr", "family": "dipole layers between amorphous silica and largely crystalline hafnia", "design": {"dopant": "Mg", "codopant": "Pr", "share": 25}, "added_cations_1e14_per_cm2": {"Mg": 5.44, "Pr": 1.81}, "method": "Learned potentials made this structure. NEP89 quenched the two films, and PET-MAD relaxed them, and then, with every mass set to 25 u, melted the middle of the stack at 5000 K, held it at 3200 K for 4.5 ps, cooled it to 1400 K in 9 ps and then to 100 K, and relaxed it. r²SCAN in our DFT code at 500 eV (PAW, Γ point, dipole correction) then relaxed it for up to 12 steps, towards 0.12 eV/Å. Atoms tagged 0 stayed where the potentials put them, and those tagged 2 moved as one body. The undoped stacks' and crystalline oxides' values were calculated beforehand in our DFT code, with the same PAW files. A threshold shift is the vacuum step of a blank, which is the same stack with a layer of HfO₂, less this stack's. The learned potential is poor for open 4f shells, so it melted La in place of Pr, and only the DFT relaxation tells the two apart. There Pr is trivalent, with its 4f electrons held in the core, so their levels are left out of the gap.", "check_against_measurements": "This method missed its check: for six elements, differences between mean shifts were 0.32 V off, where 0.25 was allowed and predicting no change gives 0.44. That supports a large change's direction, and not its size. The other quantities are unchecked. No measured shift was compared for Pr.", "limits": "There is no silicon channel, gate metal or fixed charge, and the layer was put at the interface by hand. The potentials have no explicit long-range electrostatics. PET-MAD's energies favour large dipoles more than r²SCAN's do, so it probably exaggerates differences between layers. The slab's free faces can set its gap. The melt's height is fixed by an assumed volume for each oxide, which the added thickness mostly repeats.", "note": "This is one small glass. Its step scatters from glass to glass by 0.6 to 1.2 V, depending on the layer, so only the mean of many is a prediction. A state's shares are as our DFT code divides it among the atoms, and another division would give other shares.", "caution": "Some of these results are doubtful; see the notes after them.", "zero_of_the_shifts": "The blank only adds HfO₂ to HfO₂, which should shift nothing, yet its vacuum step lies 0.26 ± 0.05 V from that of the stack with no layer, for an unknown cause. So the zero of these shifts is unsure by about that much, and those from the blank were mostly more negative than the measured ones.", "threshold_shift_of_all_cells_V": {"mean": -0.412, "standard_error": 0.072, "cells": 128, "mean_from_the_stack_with_no_layer": -0.147}, "r2SCAN": {"vacuum_step_hafnia_less_silica_eV": -0.834, "slab_gap_eV": 4.203, "highest_filled_state_shares": {"O": 0.95, "Si": 0.01, "Hf": 0.03, "Mg": 0.0, "Pr": 0.0}, "lowest_empty_state_shares": {"O": 0.44, "Si": 0.01, "Hf": 0.53, "Mg": 0.02, "Pr": 0.0}, "threshold_shift_V": -0.456, "largest_force_left_eV_per_angstrom": 0.412, "dopants": {"Mg": {"effective_coordination_number": 4.45, "oxygen_bond_angstrom": 2.067, "share_of_its_oxygens_on_Si": 0.46, "share_of_its_oxygens_on_Hf": 0.75}, "Pr": {"effective_coordination_number": 5.44, "oxygen_bond_angstrom": 2.415, "share_of_its_oxygens_on_Si": 0.9, "share_of_its_oxygens_on_Hf": 0.2}}, "Si_O_Si_bridges": 39, "oxygens_on_one_Si": 18, "O_O_bonds": 0}, "structure_from_the_learned_potentials": {"cell_angstrom": [10.5, 10.5, 28.0], "elements": "O O O Si O Si Si Si Si O O O Si O O Si O O Si O Si O O Si O Si O Si O Si O O O O O Si O O Si O Si O O O O O O Si O O O O O O O Si O Si Si Si Si O Si O O O O O Si O O O O Hf O Hf Hf O O O O O O O O O Hf Hf O O O Hf O Hf O O O O Hf O Hf O O O Hf O Hf Hf O O O O Hf Hf Hf O Hf Hf O Hf O O O Hf Hf Hf O O O Hf O Hf O O O O O O O O Hf O O O O O Mg O O O Mg Pr Mg Pr O O Mg Mg Mg O O", "tags": "10100111100101111100001100001000111111010101001000010001111010110101010022122122122221112121112222212211211121221221111211112212122111212111122211111111111111111", "positions_angstrom": [[3.033, 5.273, 9.904], [8.64, 5.703, 7.393], [2.174, 9.809, 9.005], [5.654, 4.928, 6.583], [6.681, 10.021, 8.692], [5.767, 0.791, 8.955], [1.407, 2.791, 13.684], [3.65, 6.376, 10.927], [1.717, 4.825, 9.097], [6.353, 4.644, 8.029], [8.553, 8.902, 7.274], [1.76, 2.71, 12.065], [1.719, 0.686, 8.374], [6.964, 3.085, 12.13], [8.254, 6.996, 14.849], [9.348, 0.369, 11.069], [4.586, 0.084, 9.863], [9.873, 2.004, 11.055], [2.967, 1.622, 5.805], [2.766, 3.223, 5.494], [8.082, 9.222, 8.772], [2.188, 3.916, 7.862], [8.024, 7.885, 9.627], [0.864, 2.588, 10.747], [8.873, 7.211, 5.246], [7.969, 4.474, 8.24], [9.904, 9.843, 5.234], [2.728, 4.519, 6.447], [10.332, 2.712, 13.838], [0.227, 0.651, 5.774], [0.451, 7.987, 6.615], [4.494, 1.259, 5.311], [5.379, 0.795, 12.159], [10.356, 9.95, 11.853], [8.225, 4.669, 9.809], [2.434, 8.269, 9.298], [1.509, 1.705, 9.591], [7.45, 6.477, 12.273], [8.563, 2.838, 5.852], [3.756, 7.781, 10.113], [8.208, 5.837, 5.822], [6.456, 1.87, 9.964], [2.876, 1.287, 7.399], [9.072, 10.305, 9.566], [8.455, 3.114, 7.465], [5.592, 3.574, 5.718], [2.936, 6.351, 12.362], [9.53, 8.482, 6.061], [0.432, 0.506, 7.39], [6.58, 5.996, 5.775], [1.726, 0.815, 5.112], [1.226, 7.77, 10.267], [4.114, 5.325, 6.709], [0.811, 6.047, 8.401], [7.326, 1.817, 5.436], [8.66, 6.183, 13.539], [5.726, 8.716, 11.714], [4.635, 10.002, 11.454], [5.947, 7.23, 12.3], [1.43, 6.865, 7.149], [6.625, 1.616, 11.572], [1.761, 5.754, 5.998], [5.724, 9.947, 15.745], [0.675, 4.112, 10.111], [8.563, 4.352, 5.166], [5.27, 6.936, 13.718], [5.712, 1.647, 7.55], [5.264, 6.064, 11.224], [5.797, 2.002, 5.979], [7.965, 0.716, 11.888], [2.737, 7.598, 7.78], [9.898, 2.016, 5.47], [8.248, 3.16, 21.074], [9.722, 10.159, 22.459], [9.791, 1.86, 18.649], [9.724, 3.159, 22.459], [1.884, 8.409, 21.356], [1.679, 10.188, 16.989], [0.518, 4.907, 22.826], [2.998, 6.659, 21.071], [6.75, 6.345, 17.464], [5.719, 6.661, 20.877], [8.577, 1.41, 22.887], [3.325, 4.909, 22.885], [8.246, 6.662, 21.075], [5.015, 5.406, 15.777], [5.992, 4.396, 17.182], [3.689, 5.443, 14.173], [0.517, 8.41, 22.829], [4.471, 3.555, 13.967], [5.718, 10.159, 20.878], [8.976, 8.718, 15.9], [10.499, 4.411, 16.953], [8.234, 6.85, 18.637], [0.471, 3.158, 20.871], [5.766, 1.409, 22.834], [3.0, 3.159, 21.07], [8.577, 8.411, 22.888], [4.472, 3.158, 22.461], [1.822, 1.53, 19.251], [7.135, 1.41, 21.363], [3.324, 1.41, 22.884], [2.388, 6.389, 15.345], [1.636, 8.785, 19.163], [7.136, 4.91, 21.361], [8.614, 4.605, 13.826], [1.882, 5.095, 16.864], [5.714, 10.15, 18.858], [0.468, 10.158, 20.872], [2.631, 3.214, 16.85], [0.469, 6.66, 20.872], [8.578, 4.912, 22.886], [2.939, 8.561, 17.602], [7.133, 8.411, 21.364], [1.887, 4.908, 21.356], [8.667, 4.964, 19.248], [3.518, 2.758, 18.634], [8.191, 1.385, 17.465], [4.692, 4.548, 18.742], [4.468, 10.159, 22.462], [4.982, 2.674, 16.92], [10.481, 9.236, 14.793], [4.276, 0.951, 18.729], [3.896, 2.254, 15.257], [1.886, 1.41, 21.355], [9.722, 6.66, 22.458], [9.341, 10.02, 17.536], [5.766, 4.908, 22.831], [1.682, 4.494, 19.043], [4.469, 6.658, 22.461], [5.721, 3.158, 20.877], [0.574, 10.481, 18.663], [4.668, 8.812, 16.281], [9.968, 6.72, 12.722], [3.324, 8.409, 22.883], [2.83, 6.608, 17.877], [0.517, 1.41, 22.826], [4.4, 8.516, 18.928], [9.482, 7.385, 17.276], [7.097, 1.176, 19.259], [10.24, 3.767, 18.921], [2.996, 10.16, 21.071], [8.246, 10.16, 21.075], [5.765, 8.409, 22.836], [6.975, 9.065, 15.179], [9.373, 1.507, 15.862], [6.08, 7.155, 15.596], [2.014, 4.114, 14.382], [7.205, 8.466, 19.275], [3.217, 9.658, 12.081], [8.82, 2.937, 12.743], [9.662, 6.654, 10.39], [6.767, 4.727, 11.134], [1.334, 8.535, 12.851], [4.956, 0.598, 14.944], [7.723, 3.341, 16.9], [4.343, 6.502, 19.259], [0.56, 0.529, 15.48], [9.328, 3.502, 15.531], [6.52, 0.143, 17.011], [2.057, 1.502, 14.49]]}, "structure_after_r2SCAN": {"cell_angstrom": [10.5, 10.5, 28.0], "elements": "O O O Si O Si Si Si Si O O O Si O O Si O O Si O Si O O Si O Si O Si O Si O O O O O Si O O Si O Si O O O O O O Si O O O O O O O Si O Si Si Si Si O Si O O O O O Si O O O O Hf O Hf Hf O O O O O O O O O Hf Hf O O O Hf O Hf O O O O Hf O Hf O O O Hf O Hf Hf O O O O Hf Hf Hf O Hf Hf O Hf O O O Hf Hf Hf O O O Hf O Hf O O O O O O O O Hf O O O O O Mg O O O Mg Pr Mg Pr O O Mg Mg Mg O O", "tags": "10100111100101111100001100001000111111010101001000010001111010110101010022122122122221112121112222212211211121221221111211112212122111212111122211111111111111111", "positions_angstrom": [[3.097, 5.31, 9.878], [8.64, 5.703, 7.393], [2.181, 9.818, 9.009], [5.654, 4.928, 6.583], [6.681, 10.021, 8.692], [5.851, 0.85, 8.956], [1.653, 3.202, 13.497], [3.826, 6.46, 10.773], [1.754, 4.84, 9.104], [6.353, 4.644, 8.029], [8.553, 8.902, 7.274], [1.908, 2.746, 11.94], [1.719, 0.686, 8.374], [7.25, 2.988, 12.212], [8.41, 7.518, 14.637], [9.433, 0.305, 11.025], [4.587, 0.269, 9.814], [9.969, 1.918, 11.15], [2.967, 1.622, 5.805], [2.766, 3.223, 5.494], [8.082, 9.222, 8.772], [2.188, 3.916, 7.862], [8.056, 7.885, 9.616], [0.876, 2.599, 10.729], [8.873, 7.211, 5.246], [7.969, 4.474, 8.24], [9.904, 9.843, 5.234], [2.728, 4.519, 6.447], [10.626, 3.562, 13.689], [0.227, 0.651, 5.774], [0.451, 7.987, 6.615], [4.494, 1.259, 5.311], [5.484, 0.878, 12.112], [10.445, 9.819, 11.705], [8.261, 4.708, 9.808], [2.497, 8.289, 9.274], [1.495, 1.732, 9.552], [7.642, 6.707, 12.111], [8.563, 2.838, 5.852], [3.909, 7.844, 9.945], [8.208, 5.837, 5.822], [6.643, 1.869, 9.96], [2.876, 1.287, 7.399], [9.1, 10.324, 9.503], [8.455, 3.114, 7.465], [5.592, 3.574, 5.718], [3.155, 6.606, 12.216], [9.53, 8.482, 6.061], [0.432, 0.506, 7.39], [6.58, 5.996, 5.775], [1.726, 0.815, 5.112], [1.363, 7.725, 10.28], [4.114, 5.325, 6.709], [0.811, 6.047, 8.401], [7.326, 1.817, 5.436], [8.748, 6.5, 13.438], [5.884, 8.902, 11.389], [4.722, 10.135, 11.356], [6.151, 7.457, 12.011], [1.43, 6.865, 7.149], [6.827, 1.579, 11.566], [1.761, 5.754, 5.998], [5.963, 10.592, 15.476], [0.694, 4.137, 10.11], [8.563, 4.352, 5.166], [5.531, 7.361, 13.485], [5.712, 1.647, 7.55], [5.447, 6.168, 11.113], [5.797, 2.002, 5.979], [8.046, 0.529, 11.867], [2.737, 7.598, 7.78], [9.898, 2.016, 5.47], [8.544, 3.897, 20.822], [10.017, 10.896, 22.207], [10.102, 2.564, 18.231], [10.019, 3.896, 22.207], [2.18, 9.146, 21.104], [1.984, 10.886, 16.786], [0.813, 5.644, 22.574], [3.293, 7.396, 20.819], [7.006, 7.026, 17.281], [6.014, 7.398, 20.625], [8.872, 2.147, 22.635], [3.621, 5.646, 22.633], [8.542, 7.399, 20.823], [5.181, 6.136, 15.701], [6.252, 5.069, 16.974], [4.024, 5.937, 13.998], [0.812, 9.146, 22.577], [5.078, 4.196, 13.872], [6.013, 10.896, 20.626], [9.168, 9.291, 15.595], [10.752, 5.138, 16.758], [8.487, 7.551, 18.431], [0.766, 3.895, 20.619], [6.061, 2.146, 22.582], [3.295, 3.896, 20.818], [8.872, 9.148, 22.636], [4.767, 3.895, 22.209], [2.098, 2.265, 18.992], [7.43, 2.147, 21.111], [3.62, 2.147, 22.632], [2.473, 6.818, 15.0], [1.922, 9.513, 18.946], [7.432, 5.647, 21.109], [8.505, 4.978, 13.869], [2.135, 5.837, 16.738], [6.015, 10.865, 18.616], [0.764, 10.895, 20.62], [2.914, 3.994, 16.62], [0.764, 7.396, 20.62], [8.873, 5.649, 22.634], [3.247, 9.327, 17.406], [7.428, 9.147, 21.112], [2.182, 5.644, 21.104], [8.937, 5.674, 19.039], [3.812, 3.463, 18.392], [8.426, 2.055, 17.14], [4.962, 5.254, 18.528], [4.764, 10.896, 22.21], [5.24, 3.362, 16.699], [10.731, 9.7, 14.58], [4.554, 1.647, 18.479], [4.137, 2.943, 15.025], [2.181, 2.146, 21.103], [10.018, 7.396, 22.206], [9.742, 10.822, 17.028], [6.062, 5.645, 22.579], [1.921, 5.256, 18.837], [4.765, 7.395, 22.209], [6.016, 3.895, 20.625], [0.881, 11.214, 18.415], [4.891, 9.473, 16.008], [10.131, 6.825, 12.661], [3.62, 9.146, 22.631], [3.13, 7.383, 17.599], [0.812, 2.147, 22.574], [4.721, 9.247, 18.707], [9.721, 8.1, 17.072], [7.425, 1.883, 18.957], [10.486, 4.459, 18.696], [3.292, 10.896, 20.819], [8.541, 10.897, 20.822], [6.06, 9.146, 22.584], [7.18, 9.684, 14.879], [9.235, 2.155, 15.224], [6.312, 7.793, 15.33], [2.639, 4.377, 13.961], [7.522, 9.219, 19.02], [3.357, 9.706, 12.028], [8.868, 2.834, 13.322], [9.731, 6.665, 10.343], [6.981, 4.712, 11.371], [1.498, 8.543, 12.776], [5.206, 1.289, 14.748], [8.033, 4.028, 16.768], [4.677, 7.232, 18.986], [0.69, 0.996, 15.328], [9.572, 4.283, 15.387], [6.805, 0.746, 16.745], [2.197, 2.002, 14.474]]}, "notes_on_the_results": {"known_limit": "Where our DFT code holds a lanthanide's 4f shell in the core, it uses pslibrary's PAW files with an added f projector. That projector was set by agreement with VASP, so a repeat in VASP isn't wholly independent. "}, "run_times": ["melt and quench of 2 cells with the learned potential PET-MAD, 64 runs (161 atoms): 2,188 to 4,863 s each on 4 vCPUs (AMD EPYC, Intel Xeon).", "r²SCAN relaxation in our DFT code, 128 runs (161 atoms): 121 to 919 s each on 16 vCPUs (AMD EPYC, Intel Xeon).", "HSE06 single point in our DFT code, 4 runs (161 atoms): 596 to 662 s each on 16 vCPUs (AMD EPYC)."]}